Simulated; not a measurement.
{"material": "amorphous Al₆₉Sc₃₁ oxide", "family": "amorphous high-κ oxides", "design": {"base": "Al", "second": "Sc", "second_percent": 31, "third": null, "third_percent": 0, "fourth": null, "fourth_percent": 0, "nitrogen": 0}, "nominal_atomic_percent": {"Al": 27.6, "O": 60.0, "Sc": 12.4}, "method": "The learned potential PET-MAD-S 1.6 cooled 6 melts of about 100 atoms (starting temperature 3100 to 3600 K) at 68 to 78 K/ps, with its pressure corrected to DFT's, to 45% of their starting temperature, and then to 300 K in a few ps. r²SCAN+rVV10 then relaxed each glass's atoms and volume at 0 K. Springs kept the hot anions from pairing. So fast a quench leaves more disorder than a real glass has, and the composition may really crystallise or unmix. VASP then calculated the cells in r²SCAN+rVV10 at one k-point, without spin. A cell counts as relaxed if no force is over 0.15 eV/Å. A learned potential proposes how the ions follow a strain or a field, and directions in which it slides are pinned. That can leave one cell's modulus a fifth too high. The moduli are Voigt's averages, an upper bound. Neighbours are counted within 1.32 times the cation's usual distance to its three nearest anions, and their means are over the cations. The mean bond length averages each kind of bond's median. The formation energy is from the elements' crystals and molecules, whose runs had their own cutoff and k-meshes, with no correction. The electrons' responses are plain r²SCAN's. The spectrum is of independent electrons on a finer mesh, with the empty bands raised by HSE06's shift. Tauc's line is fitted where α is 30,000 to 200,000 per cm, and no gap is given where it ends well below the cells' lowest transitions. The index is at 633 nm, from ε∞ in a finite field, with that spectrum's dispersion.", "check_against_measurements": {"summary": "Against measurements on dense films and bulk glasses of oxides and oxynitrides, this method's mean error, and its root-mean-square error in a change, were: density 1% low and 5% (45 cases); Young's modulus 18% low and 21% (29 cases); index 1% high and 3% (34 cases); dielectric constant κ 3% low and 37% (76 cases); Tauc gap 13% low and 23% (31 cases, and 1 with no value). Over amorphous materials of all sorts, they were 1% high and 2% for 50 bond lengths, and 1% high and 13% for 53 coordination numbers. No formation energy or thermal conductivity was compared.", "properties": {"density": {"bar": "met", "least_change_taken_as_resolved": "12%"}, "Young's modulus": {"bar": "missed, with an error in a change of 21% (23% among films), against a bar of 11% and 64% for predicting no change", "least_change_taken_as_resolved": "26%"}, "refractive index": {"bar": "missed, with an error in a change of 4.1% among films, against a bar of 3.5% and 19% for predicting no change", "least_change_taken_as_resolved": "7%"}, "dielectric constant κ": {"bar": "missed, with an error in a change of 37% (45% among films), against a bar of 15% and 90% for predicting no change", "least_change_taken_as_resolved": "57%"}, "Tauc gap": {"bar": "missed, with an error in a change of 23%, against a bar of 9% and 39% for predicting no change", "least_change_taken_as_resolved": "26%"}, "mean bond length": {"bar": "missed, with an error in a change of 2.7% among films, against a bar of 2% and 22% for predicting no change", "least_change_taken_as_resolved": "4%"}, "mean coordination number": {"bar": "missed, with an error in a change of 13% (15% among films), against a bar of 10% and 69% for predicting no change", "least_change_taken_as_resolved": "17%"}}}, "density_g_per_cm3": {"mean": 3.363, "standard_error": 0.007, "cells": 6}, "youngs_modulus_gpa": {"mean": 154.008, "standard_error": 2.64, "cells": 6}, "refractive_index": {"mean": 1.811, "standard_error": 0.002, "cells": 4}, "static_dielectric_constant": {"mean": 11.049, "standard_error": 0.198, "cells": 4}, "tauc_gap_ev": {"mean": 5.932, "standard_error": 0.109, "cells": 4}, "mean_coordination": {"mean": 5.004, "standard_error": 0.025, "cells": 6}, "mean_bond_length_angstrom": {"mean": 1.917, "standard_error": 0.002, "cells": 6}, "formation_energy_ev_per_atom": {"mean": -3.408, "standard_error": 0.005, "cells": 6}, "reuss_lower_bound_on_youngs_modulus_gpa": 147.612, "neighbours": {"Al": {"O": {"number": 4.596, "median_distance_angstrom": 1.805}}, "O": {"Al": {"number": 2.119, "median_distance_angstrom": 1.805}, "Sc": {"number": 1.217, "median_distance_angstrom": 2.112}}, "Sc": {"O": {"number": 5.919, "median_distance_angstrom": 2.112}}}, "spectrum": {"note": "Near and below the gap it includes the defect states that so fast a quench leaves.", "photon_energy_ev": [4.9, 5.4, 5.9, 6.4, 6.9, 7.4, 7.9, 8.4, 8.9], "epsilon_2": [0.0, 0.0, 0.033, 0.224, 0.844, 1.891, 2.575, 2.957, 3.213]}, "notes_on_the_results": {"remarks": ["HSE06's highest filled and lowest empty levels at Γ, which may be a defect's, lie 5.74, 5.60, 5.52, 5.66 eV apart in the cells. It puts the six levels on each side of the gap 1.36 eV further apart, on average, than r²SCAN does.", "Tauc's line is fitted to the cells' mean r²SCAN spectrum of independent electrons, raised by that much, where α is 30,000 to 200,000 cm⁻¹. α first reaches 10,000 cm⁻¹ at 6.10 eV and 100,000 cm⁻¹ at 6.80 eV.", "The cells' own indices are 1.806, 1.812, 1.810, 1.817, and those cells' mean density is 3.368 g/cm³."]}, "run_times": ["melt and quench on the learned potential PET-MAD-S 1.6 (with VASP's single points, to correct its pressure), 6 runs (100 atoms): 2,741 to 4,890 s each on 4 vCPUs (Intel Xeon).", "r²SCAN+rVV10 relaxation in VASP, 6 runs (100 atoms): 215 to 529 s each on 16 vCPUs (AMD EPYC, Intel Xeon).", "r²SCAN response to a field in VASP, 4 runs (100 atoms): 725 to 1,740 s each on 16 vCPUs (AMD EPYC, Intel Xeon).", "r²SCAN+rVV10 force constants in VASP, 4 runs (100 atoms): 385 to 684 s each on 16 vCPUs (AMD EPYC, Intel Xeon).", "r²SCAN+rVV10 elastic constants in VASP, 6 runs (100 atoms): 694 to 1,247 s each on 16 vCPUs (AMD EPYC, Intel Xeon).", "HSE06 levels in VASP, 4 runs (100 atoms): 116 to 238 s each on 16 vCPUs (AMD EPYC, Intel Xeon).", "r²SCAN optical spectrum in VASP, 4 runs (100 atoms): 505 to 738 s each on 16 vCPUs (AMD EPYC)."]}